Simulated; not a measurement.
{"material": "amorphous Al₀.₆Sc₀.₄O₁.₅ on GaN", "family": "amorphous insulators on GaN and silicon carbide", "design": {"channel": "GaN", "host": "Al", "guest": "Sc", "share": 0.4, "nitrogen": 0}, "what": "one periodic stack of amorphous Al₀.₆Sc₀.₄O₁.₅ and GaN(0001), with two interfaces", "formula": "Al30Ga120Sc20H18N120O84", "method": "Quenched from the melt with the learned potential PET-MAD, and partly relaxed in r²SCAN with the channel's inner planes held. The barriers use this stack's line-up, HSE06 edges for the channel, and dielectric-dependent PBE0 edges for the vibrating glass. The channel is two mirrored halves, whose backs are capped with hydrogen and face each other across a gap.", "check_against_measurements": {"summary": "Barriers for holes were compared with 18 photoemission values from three groups, mostly of simple oxides on GaN. A change of insulator within one group's values was 0.63 eV off, against 1.03 eV for predicting no change, but among the metal oxides alone it was hardly better than predicting no change. Barriers for electrons failed the same check (1.6 eV off, no better than no change), and oxynitrides, the interface's own dipole and the other properties are unchecked.", "properties": {"barrier for holes": {"bar": "missed, with an error in a change of 0.63 eV, where 0.5 was allowed and predicting no change gives 1.03", "least_change_taken_as_resolved": "0.65 eV"}}, "failed": {"barrier for electrons": "an error in a change of 1.63 eV, against a bar of 0.50 and 1.60 for predicting no change"}}, "known_limit": "Against 12 measured cases on GaN and SiC, ten of this method's conduction edges were within about 0.8 eV, as often high as low. MgO's was about 3 eV too low, and that of an oxide of Al and Ti 1.5 eV too high. So a change in the barrier for electrons between insulators was no better than predicting none.", "caveats": ["By our own rule, a cell is partly crystallised if its cations' strongest Bragg peak is over half a perfect crystal's. Glassy ones have 0.15 to 0.4 of it, and some lie between.", "The hybrid's gaps of these glasses can miss those of real films by about 2 eV either way. Silica's is 9.9 eV against a measured 8.9 (Afanas'ev and Stesmans, 2000), and MgO's barriers on GaN are 2.3 eV for holes and 0.1 for electrons, against a measured 1.2 and 2.8 (Supardan and colleagues, 2019)."], "against_photoemission": "This very pair wasn't compared. In the check's Al₂O₃ on GaN, the insulator's conduction edge over the channel's valence edge is 0.13 eV above the median of 3 series of measurements (whose values span 0.8 eV), and the barrier for holes is within 0.1 eV of the median of 2 series of measurements (whose values span 0.8 eV). In the check's Al₀.₆₄Ti₀.₃₆O₁.₆₈ on GaN, the insulator's conduction edge over the channel's valence edge is 1.55 eV above one group's measured value, and the barrier for holes is 0.66 eV above one group's measured value. This design may miss by another amount.", "quench_ps": 13.8, "partly_crystallised": false, "strongest_bragg_peak_of_the_cations": 0.314, "barriers_ev": {"electrons": 2.244, "holes": 1.115}, "r2scan_gap_at_one_k_point_ev": 2.34, "largest_force_left_ev_angstrom": 0.062, "structure_from_learned_potential": {"lattice_angstrom": [[9.567, 5.524, 0.0], [-9.567, 5.524, 0.0], [0.0, 0.0, 47.116]], "sites_fractional": [["Ga", 0.001, 0.5003, 0.5932], ["Ga", 0.1619, 0.8317, 0.5972], ["Ga", 0.0005, 0.0029, 0.596], ["Ga", 0.1692, 0.3339, 0.5912], ["Ga", 0.3352, 0.6719, 0.5955], ["Ga", 0.3336, 0.1712, 0.5966], ["Ga", 0.5006, 0.502, 0.596], ["Ga", 0.6706, 0.8391, 0.5966], ["Ga", 0.5022, 0.0026, 0.597], ["Ga", 0.6664, 0.3296, 0.5948], ["Ga", 0.8321, 0.6651, 0.5941], ["Ga", 0.8313, 0.1637, 0.5935], ["N", 0.1661, 0.6692, 0.5818], ["N", 0.3317, 0.0001, 0.5844], ["N", 0.1665, 0.1647, 0.581], ["N", 0.336, 0.5053, 0.5814], ["N", 0.504, 0.8374, 0.5823], ["N", 0.5014, 0.3353, 0.5822], ["N", 0.6657, 0.6697, 0.5824], ["N", 0.835, 0.9996, 0.5813], ["N", 0.666, 0.1642, 0.5809], ["N", 0.8333, 0.4982, 0.5812], ["N", 0.9993, 0.8349, 0.5823], ["N", 0.9991, 0.3327, 0.5807], ["Ga", 0.167, 0.6677, 0.5403], ["Ga", 0.3332, 0.9999, 0.5416], ["Ga", 0.1665, 0.1652, 0.5399], ["Ga", 0.3348, 0.5018, 0.5401], ["Ga", 0.5012, 0.8344, 0.5408], ["Ga", 0.5001, 0.3336, 0.5407], ["Ga", 0.6661, 0.6674, 0.5407], ["Ga", 0.8335, 0.9992, 0.5402], ["Ga", 0.6661, 0.1659, 0.54], ["Ga", 0.833, 0.4995, 0.54], ["Ga", 0.0004, 0.8338, 0.5407], ["Ga", 0.9994, 0.3331, 0.5395], ["N", 0.0, 0.5, 0.5268], ["N", 0.1667, 0.8333, 0.5268], ["N", 0.0, 0.0, 0.5268], ["N", 0.1667, 0.3333, 0.5268], ["N", 0.3333, 0.6667, 0.5268], ["N", 0.3333, 0.1667, 0.5268], ["N", 0.5, 0.5, 0.5268], ["N", 0.6667, 0.8333, 0.5268], ["N", 0.5, 0.0, 0.5268], ["N", 0.6667, 0.3333, 0.5268], ["N", 0.8333, 0.6667, 0.5268], ["N", 0.8333, 0.1667, 0.5268], ["Ga", 0.0, 0.5, 0.4853], ["Ga", 0.1667, 0.8333, 0.4853], ["Ga", 0.0, 0.0, 0.4853], ["Ga", 0.1667, 0.3333, 0.4853], ["Ga", 0.3333, 0.6667, 0.4853], ["Ga", 0.3333, 0.1667, 0.4853], ["Ga", 0.5, 0.5, 0.4853], ["Ga", 0.6667, 0.8333, 0.4853], ["Ga", 0.5, 0.0, 0.4853], ["Ga", 0.6667, 0.3333, 0.4853], ["Ga", 0.8333, 0.6667, 0.4853], ["Ga", 0.8333, 0.1667, 0.4853], ["N", 0.1667, 0.6667, 0.4717], ["N", 0.3333, 1.0, 0.4717], ["N", 0.1667, 0.1667, 0.4717], ["N", 0.3333, 0.5, 0.4717], ["N", 0.5, 0.8333, 0.4717], ["N", 0.5, 0.3333, 0.4717], ["N", 0.6667, 0.6667, 0.4717], ["N", 0.8333, 1.0, 0.4717], ["N", 0.6667, 0.1667, 0.4717], ["N", 0.8333, 0.5, 0.4717], ["N", 0.0, 0.8333, 0.4717], ["N", 1.0, 0.3333, 0.4717], ["Ga", 0.1667, 0.6667, 0.4301], ["Ga", 0.3333, 1.0, 0.4301], ["Ga", 0.1667, 0.1667, 0.4301], ["Ga", 0.3333, 0.5, 0.4301], ["Ga", 0.5, 0.8333, 0.4301], ["Ga", 0.5, 0.3333, 0.4301], ["Ga", 0.6667, 0.6667, 0.4301], ["Ga", 0.8333, 1.0, 0.4301], ["Ga", 0.6667, 0.1667, 0.4301], ["Ga", 0.8333, 0.5, 0.4301], ["Ga", 0.0, 0.8333, 0.4301], ["Ga", 1.0, 0.3333, 0.4301], ["N", 0.0, 0.5, 0.4165], ["N", 0.1667, 0.8333, 0.4165], ["N", 0.0, 0.0, 0.4165], ["N", 0.1667, 0.3333, 0.4165], ["N", 0.3333, 0.6667, 0.4165], ["N", 0.3333, 0.1667, 0.4165], ["N", 0.5, 0.5, 0.4165], ["N", 0.6667, 0.8333, 0.4165], ["N", 0.5, 0.0, 0.4165], ["N", 0.6667, 0.3333, 0.4165], ["N", 0.8333, 0.6667, 0.4165], ["N", 0.8333, 0.1667, 0.4165], ["Ga", 0.0, 0.5, 0.375], ["Ga", 0.1667, 0.8333, 0.375], ["Ga", 0.0, 0.0, 0.375], ["Ga", 0.1667, 0.3333, 0.375], ["Ga", 0.3333, 0.6667, 0.375], ["Ga", 0.3333, 0.1667, 0.375], ["Ga", 0.5, 0.5, 0.375], ["Ga", 0.6667, 0.8333, 0.375], ["Ga", 0.5, 0.0, 0.375], ["Ga", 0.6667, 0.3333, 0.375], ["Ga", 0.8333, 0.6667, 0.375], ["Ga", 0.8333, 0.1667, 0.375], ["N", 0.1667, 0.6667, 0.3614], ["N", 0.3333, 1.0, 0.3614], ["N", 0.1667, 0.1667, 0.3614], ["N", 0.3333, 0.5, 0.3614], ["N", 0.5, 0.8333, 0.3614], ["N", 0.5, 0.3333, 0.3614], ["N", 0.6667, 0.6667, 0.3614], ["N", 0.8333, 1.0, 0.3614], ["N", 0.6667, 0.1667, 0.3614], ["N", 0.8333, 0.5, 0.3614], ["N", 0.0, 0.8333, 0.3614], ["N", 1.0, 0.3333, 0.3614], ["H", 0.3333, 1.0, 0.3398], ["H", 0.1667, 0.1667, 0.3398], ["H", 0.3333, 0.5, 0.3398], ["H", 0.5, 0.8333, 0.3398], ["H", 0.6667, 0.6667, 0.3398], ["H", 0.6667, 0.1667, 0.3398], ["H", 0.8333, 0.5, 0.3398], ["H", 0.0, 0.8333, 0.3398], ["H", 1.0, 0.3333, 0.3398], ["Ga", 0.0013, 0.4978, 0.0032], ["Ga", 0.1675, 0.8289, 0.0007], ["Ga", 0.9998, 0.9965, 0.0002], ["Ga", 0.1659, 0.3275, 0.0028], ["Ga", 0.3364, 0.6642, 0.002], ["Ga", 0.3358, 0.1608, 0.0008], ["Ga", 0.5023, 0.4963, 0.9991], ["Ga", 0.6706, 0.8325, 0.9989], ["Ga", 0.5039, 0.995, 0.998], ["Ga", 0.6728, 0.334, 0.9979], ["Ga", 0.835, 0.6666, 0.9992], ["Ga", 0.8384, 0.1657, 0.9981], ["N", 0.1699, 0.6651, 0.0149], ["N", 0.3373, 0.9952, 0.013], ["N", 0.1684, 0.1593, 0.0148], ["N", 0.3366, 0.4969, 0.0137], ["N", 0.5048, 0.8318, 0.0135], ["N", 0.5041, 0.3304, 0.0129], ["N", 0.6659, 0.6642, 0.0129], ["N", 0.8325, 0.9991, 0.0135], ["N", 0.6691, 0.1647, 0.0114], ["N", 0.8344, 0.5009, 0.0139], ["N", 0.0018, 0.8301, 0.0135], ["N", 0.0001, 0.3298, 0.0148], ["Ga", 0.1673, 0.6669, 0.0559], ["Ga", 0.3343, 0.9994, 0.0549], ["Ga", 0.1667, 0.1648, 0.0556], ["Ga", 0.3344, 0.4997, 0.0553], ["Ga", 0.5016, 0.8341, 0.0549], ["Ga", 0.5011, 0.3333, 0.0546], ["Ga", 0.6664, 0.6666, 0.0546], ["Ga", 0.8329, 0.0001, 0.0548], ["Ga", 0.6672, 0.1666, 0.0538], ["Ga", 0.8325, 0.5002, 0.0551], ["Ga", 0.0, 0.8328, 0.0549], ["Ga", 0.9993, 0.332, 0.0557], ["N", 0.0, 0.5, 0.0687], ["N", 0.1667, 0.8333, 0.0687], ["N", 0.0, 0.0, 0.0687], ["N", 0.1667, 0.3333, 0.0687], ["N", 0.3333, 0.6667, 0.0687], ["N", 0.3333, 0.1667, 0.0687], ["N", 0.5, 0.5, 0.0687], ["N", 0.6667, 0.8333, 0.0687], ["N", 0.5, 0.0, 0.0687], ["N", 0.6667, 0.3333, 0.0687], ["N", 0.8333, 0.6667, 0.0687], ["N", 0.8333, 0.1667, 0.0687], ["Ga", 0.0, 0.5, 0.1102], ["Ga", 0.1667, 0.8333, 0.1102], ["Ga", 0.0, 0.0, 0.1102], ["Ga", 0.1667, 0.3333, 0.1102], ["Ga", 0.3333, 0.6667, 0.1102], ["Ga", 0.3333, 0.1667, 0.1102], ["Ga", 0.5, 0.5, 0.1102], ["Ga", 0.6667, 0.8333, 0.1102], ["Ga", 0.5, 0.0, 0.1102], ["Ga", 0.6667, 0.3333, 0.1102], ["Ga", 0.8333, 0.6667, 0.1102], ["Ga", 0.8333, 0.1667, 0.1102], ["N", 0.1667, 0.6667, 0.1238], ["N", 0.3333, 1.0, 0.1238], ["N", 0.1667, 0.1667, 0.1238], ["N", 0.3333, 0.5, 0.1238], ["N", 0.5, 0.8333, 0.1238], ["N", 0.5, 0.3333, 0.1238], ["N", 0.6667, 0.6667, 0.1238], ["N", 0.8333, 1.0, 0.1238], ["N", 0.6667, 0.1667, 0.1238], ["N", 0.8333, 0.5, 0.1238], ["N", 0.0, 0.8333, 0.1238], ["N", 1.0, 0.3333, 0.1238], ["Ga", 0.1667, 0.6667, 0.1654], ["Ga", 0.3333, 1.0, 0.1654], ["Ga", 0.1667, 0.1667, 0.1654], ["Ga", 0.3333, 0.5, 0.1654], ["Ga", 0.5, 0.8333, 0.1654], ["Ga", 0.5, 0.3333, 0.1654], ["Ga", 0.6667, 0.6667, 0.1654], ["Ga", 0.8333, 1.0, 0.1654], ["Ga", 0.6667, 0.1667, 0.1654], ["Ga", 0.8333, 0.5, 0.1654], ["Ga", 0.0, 0.8333, 0.1654], ["Ga", 1.0, 0.3333, 0.1654], ["N", 0.0, 0.5, 0.179], ["N", 0.1667, 0.8333, 0.179], ["N", 0.0, 0.0, 0.179], ["N", 0.1667, 0.3333, 0.179], ["N", 0.3333, 0.6667, 0.179], ["N", 0.3333, 0.1667, 0.179], ["N", 0.5, 0.5, 0.179], ["N", 0.6667, 0.8333, 0.179], ["N", 0.5, 0.0, 0.179], ["N", 0.6667, 0.3333, 0.179], ["N", 0.8333, 0.6667, 0.179], ["N", 0.8333, 0.1667, 0.179], ["Ga", 0.0, 0.5, 0.2205], ["Ga", 0.1667, 0.8333, 0.2205], ["Ga", 0.0, 0.0, 0.2205], ["Ga", 0.1667, 0.3333, 0.2205], ["Ga", 0.3333, 0.6667, 0.2205], ["Ga", 0.3333, 0.1667, 0.2205], ["Ga", 0.5, 0.5, 0.2205], ["Ga", 0.6667, 0.8333, 0.2205], ["Ga", 0.5, 0.0, 0.2205], ["Ga", 0.6667, 0.3333, 0.2205], ["Ga", 0.8333, 0.6667, 0.2205], ["Ga", 0.8333, 0.1667, 0.2205], ["N", 0.1667, 0.6667, 0.2341], ["N", 0.3333, 1.0, 0.2341], ["N", 0.1667, 0.1667, 0.2341], ["N", 0.3333, 0.5, 0.2341], ["N", 0.5, 0.8333, 0.2341], ["N", 0.5, 0.3333, 0.2341], ["N", 0.6667, 0.6667, 0.2341], ["N", 0.8333, 1.0, 0.2341], ["N", 0.6667, 0.1667, 0.2341], ["N", 0.8333, 0.5, 0.2341], ["N", 0.0, 0.8333, 0.2341], ["N", 1.0, 0.3333, 0.2341], ["H", 0.3333, 1.0, 0.2557], ["H", 0.1667, 0.1667, 0.2557], ["H", 0.3333, 0.5, 0.2557], ["H", 0.5, 0.8333, 0.2557], ["H", 0.6667, 0.6667, 0.2557], ["H", 0.6667, 0.1667, 0.2557], ["H", 0.8333, 0.5, 0.2557], ["H", 0.0, 0.8333, 0.2557], ["H", 1.0, 0.3333, 0.2557], ["O", 0.1225, 0.3636, 0.7273], ["Al", 0.3051, 0.9332, 0.8772], ["Al", 0.0964, 0.9956, 0.7164], ["O", 0.9751, 0.0112, 0.7643], ["O", 0.1071, 0.1331, 0.8757], ["O", 0.2998, 0.7192, 0.7663], ["O", 0.6577, 0.0378, 0.6837], ["O", 0.0784, 0.0552, 0.8172], ["O", 0.3235, 0.2065, 0.6342], ["O", 0.5255, 0.3874, 0.899], ["O", 0.5446, 0.7091, 0.6807], ["O", 0.226, 0.095, 0.742], ["O", 0.2458, 0.2726, 0.9179], ["O", 0.9923, 0.3005, 0.9081], ["O", 0.9109, 0.961, 0.9137], ["O", 0.7174, 0.3004, 0.8591], ["Sc", 0.8806, 0.7983, 0.7686], ["O", 0.7415, 0.6808, 0.9102], ["O", 0.4689, 0.7189, 0.9119], ["Al", 0.3183, 0.1406, 0.6687], ["Sc", 0.3227, 0.9777, 0.9387], ["O", 0.7589, 0.3125, 0.6828], ["O", 0.6161, 0.6684, 0.8609], ["Al", 0.7809, 0.7066, 0.8719], ["O", 0.4901, 0.46, 0.9589], ["Al", 0.8551, 0.4621, 0.8723], ["Sc", 0.5051, 0.8515, 0.66], ["O", 0.5608, 0.1686, 0.7338], ["O", 0.174, 0.2999, 0.9651], ["O", 0.0197, 0.4907, 0.8635], ["O", 0.0055, 0.8249, 0.7301], ["Al", 0.0451, 0.878, 0.8272], ["O", 0.5815, 0.9157, 0.7409], ["Al", 0.6047, 0.2872, 0.8876], ["O", 0.3325, 0.2566, 0.8455], ["O", 0.5253, 0.1507, 0.8172], ["Al", 0.3783, 0.6234, 0.6959], ["Al", 0.5482, 0.5707, 0.7479], ["O", 0.0821, 0.3097, 0.8433], ["O", 0.8125, 0.6384, 0.6324], ["Al", 0.0106, 0.3288, 0.6432], ["O", 0.8629, 0.1682, 0.6325], ["O", 0.3545, 0.8703, 0.9091], ["O", 0.8597, 0.7743, 0.8118], ["Al", 0.6485, 0.0731, 0.7235], ["O", 0.963, 0.9793, 0.9625], ["Sc", 0.4214, 0.1998, 0.7556], ["O", 0.1674, 0.9853, 0.6813], ["Al", 0.1012, 0.3951, 0.8791], ["O", 0.0336, 0.509, 0.7536], ["Sc", 0.3141, 0.2028, 0.8877], ["O", 0.1959, 0.9798, 0.9019], ["Al", 0.0344, 0.9679, 0.8901], ["O", 0.3359, 0.6779, 0.9625], ["O", 0.271, 0.7592, 0.8627], ["O", 0.3352, 0.7138, 0.6331], ["O", 0.5043, 0.3941, 0.7401], ["Al", 0.0282, 0.8813, 0.6562], ["O", 0.3186, 0.1677, 0.7916], ["Al", 0.3218, 0.3813, 0.6508], ["O", 0.528, 0.6609, 0.7763], ["O", 0.8727, 0.195, 0.959], ["Al", 0.1375, 0.6338, 0.8414], ["O", 0.0074, 0.4839, 0.6339], ["Sc", 0.0183, 0.1628, 0.9354], ["Al", 0.4967, 0.8092, 0.9446], ["O", 0.0943, 0.3086, 0.7819], ["O", 0.8111, 0.6776, 0.9605], ["O", 0.1213, 0.8097, 0.6371], ["Sc", 0.1192, 0.706, 0.7807], ["Sc", 0.6132, 0.3422, 0.7072], ["O", 0.1363, 0.5453, 0.8093], ["Al", 0.6947, 0.2786, 0.822], ["O", 0.6929, 0.5243, 0.6823], ["O", 0.7228, 0.4349, 0.8056], ["O", 0.4036, 0.5971, 0.7315], ["O", 0.8721, 0.8155, 0.6771], ["Al", 0.326, 0.3088, 0.9504], ["O", 0.2633, 0.4739, 0.6767], ["Al", 0.0292, 0.3571, 0.8116], ["Sc", 0.8219, 0.4844, 0.6553], ["Sc", 0.8574, 0.6599, 0.7109], ["O", 0.6598, 0.8265, 0.9581], ["O", 0.9077, 0.6247, 0.7777], ["O", 0.7269, 0.6745, 0.739], ["Sc", 0.85, 0.0218, 0.6628], ["O", 0.1131, 0.8843, 0.7871], ["Sc", 0.6777, 0.503, 0.9363], ["Al", 0.3659, 0.1356, 0.8253], ["O", 0.6874, 0.8598, 0.6371], ["Al", 0.1423, 0.0546, 0.7802], ["O", 0.9883, 0.5844, 0.6851], ["O", 0.4852, 0.5065, 0.6354], ["Al", 0.1708, 0.6534, 0.9494], ["O", 0.9936, 0.2832, 0.6785], ["O", 0.7753, 0.4078, 0.9066], ["O", 0.1784, 0.8128, 0.961], ["Al", 0.4715, 0.7604, 0.7571], ["O", 0.0414, 0.703, 0.8257], ["O", 0.2866, 0.2714, 0.6824], ["Sc", 0.4897, 0.5705, 0.8894], ["O", 0.0237, 0.104, 0.7068], ["O", 0.0221, 0.5107, 0.9643], ["O", 0.2459, 0.9766, 0.8441], ["Al", 0.8203, 0.8293, 0.9412], ["Al", 0.305, 0.6895, 0.8954], ["O", 0.4537, 0.1224, 0.8862], ["O", 0.1663, 0.34, 0.6304], ["Al", 0.6258, 0.1688, 0.6601], ["Sc", 0.8342, 0.4256, 0.7692], ["O", 0.3284, 0.7497, 0.687], ["Sc", 0.9342, 0.3947, 0.7105], ["O", 0.3398, 0.1585, 0.9606], ["O", 0.8116, 0.576, 0.8561], ["O", 0.9547, 0.845, 0.8636], ["Sc", 0.981, 0.1784, 0.748], ["O", 0.5273, 0.0205, 0.636], ["O", 0.4854, 0.1787, 0.6781], ["O", 0.6835, 0.3114, 0.633], ["O", 0.1463, 0.6044, 0.9146], ["O", 0.4901, 0.9628, 0.9585], ["Al", 0.8447, 0.6095, 0.8168], ["Al", 0.1472, 0.1926, 0.8411], ["Sc", 0.1703, 0.6741, 0.6594], ["Sc", 0.2066, 0.4995, 0.7609], ["O", 0.8498, 0.2964, 0.8049], ["O", 0.2825, 0.5212, 0.8796], ["O", 0.7143, 0.3658, 0.9594], ["O", 0.8248, 0.205, 0.734], ["Sc", 0.6714, 0.6671, 0.6581], ["Al", 0.145, 0.293, 0.6957], ["O", 0.7969, 0.4559, 0.7288], ["Sc", 0.8886, 0.36, 0.938], ["O", 0.9934, 0.997, 0.6359]]}, "structure_after_r2scan": {"lattice_angstrom": [[9.567, 5.524, 0.0], [-9.567, 5.524, 0.0], [0.0, 0.0, 47.116]], "sites_fractional": [["Ga", 0.0, 0.5017, 0.5935], ["Ga", 0.1605, 0.8329, 0.5975], ["Ga", 0.9995, 0.004, 0.5962], ["Ga", 0.168, 0.3348, 0.5914], ["Ga", 0.3342, 0.6734, 0.5958], ["Ga", 0.3326, 0.1725, 0.5968], ["Ga", 0.4992, 0.503, 0.5963], ["Ga", 0.6695, 0.8404, 0.597], ["Ga", 0.5011, 0.004, 0.5972], ["Ga", 0.6655, 0.3305, 0.595], ["Ga", 0.8303, 0.6657, 0.5943], ["Ga", 0.8301, 0.1646, 0.5934], ["N", 0.1651, 0.6707, 0.582], ["N", 0.3305, 0.0013, 0.5845], ["N", 0.1655, 0.166, 0.5811], ["N", 0.3348, 0.5062, 0.5815], ["N", 0.5032, 0.8389, 0.5825], ["N", 0.5007, 0.3366, 0.5824], ["N", 0.6641, 0.6708, 0.5826], ["N", 0.8341, 0.0005, 0.5814], ["N", 0.665, 0.1653, 0.5809], ["N", 0.8324, 0.4992, 0.5813], ["N", 0.9979, 0.8358, 0.5824], ["N", 0.9984, 0.3341, 0.5808], ["Ga", 0.1669, 0.6679, 0.5405], ["Ga", 0.333, 0.0001, 0.5417], ["Ga", 0.1664, 0.1654, 0.5401], ["Ga", 0.3347, 0.502, 0.5402], ["Ga", 0.5012, 0.8347, 0.5411], ["Ga", 0.5, 0.3339, 0.5408], ["Ga", 0.6658, 0.6675, 0.5409], ["Ga", 0.8334, 0.9992, 0.5403], ["Ga", 0.6659, 0.1661, 0.5401], ["Ga", 0.8329, 0.4996, 0.5401], ["Ga", 0.0003, 0.834, 0.5408], ["Ga", 0.9994, 0.3334, 0.5396], ["N", 0.0, 0.5, 0.5268], ["N", 0.1667, 0.8333, 0.5268], ["N", 0.0, 0.0, 0.5268], ["N", 0.1667, 0.3333, 0.5268], ["N", 0.3333, 0.6667, 0.5268], ["N", 0.3333, 0.1667, 0.5268], ["N", 0.5, 0.5, 0.5268], ["N", 0.6667, 0.8333, 0.5268], ["N", 0.5, 0.0, 0.5268], ["N", 0.6667, 0.3333, 0.5268], ["N", 0.8333, 0.6667, 0.5268], ["N", 0.8333, 0.1667, 0.5268], ["Ga", 0.0, 0.5, 0.4853], ["Ga", 0.1667, 0.8333, 0.4853], ["Ga", 0.0, 0.0, 0.4853], ["Ga", 0.1667, 0.3333, 0.4853], ["Ga", 0.3333, 0.6667, 0.4853], ["Ga", 0.3333, 0.1667, 0.4853], ["Ga", 0.5, 0.5, 0.4853], ["Ga", 0.6667, 0.8333, 0.4853], ["Ga", 0.5, 0.0, 0.4853], ["Ga", 0.6667, 0.3333, 0.4853], ["Ga", 0.8333, 0.6667, 0.4853], ["Ga", 0.8333, 0.1667, 0.4853], ["N", 0.1667, 0.6667, 0.4717], ["N", 0.3333, 1.0, 0.4717], ["N", 0.1667, 0.1667, 0.4717], ["N", 0.3333, 0.5, 0.4717], ["N", 0.5, 0.8333, 0.4717], ["N", 0.5, 0.3333, 0.4717], ["N", 0.6667, 0.6667, 0.4717], ["N", 0.8333, 1.0, 0.4717], ["N", 0.6667, 0.1667, 0.4717], ["N", 0.8333, 0.5, 0.4717], ["N", 0.0, 0.8333, 0.4717], ["N", 1.0, 0.3333, 0.4717], ["Ga", 0.1667, 0.6667, 0.4301], ["Ga", 0.3333, 1.0, 0.4301], ["Ga", 0.1667, 0.1667, 0.4301], ["Ga", 0.3333, 0.5, 0.4301], ["Ga", 0.5, 0.8333, 0.4301], ["Ga", 0.5, 0.3333, 0.4301], ["Ga", 0.6667, 0.6667, 0.4301], ["Ga", 0.8333, 1.0, 0.4301], ["Ga", 0.6667, 0.1667, 0.4301], ["Ga", 0.8333, 0.5, 0.4301], ["Ga", 0.0, 0.8333, 0.4301], ["Ga", 1.0, 0.3333, 0.4301], ["N", 0.0, 0.5, 0.4165], ["N", 0.1667, 0.8333, 0.4165], ["N", 0.0, 0.0, 0.4165], ["N", 0.1667, 0.3333, 0.4165], ["N", 0.3333, 0.6667, 0.4165], ["N", 0.3333, 0.1667, 0.4165], ["N", 0.5, 0.5, 0.4165], ["N", 0.6667, 0.8333, 0.4165], ["N", 0.5, 0.0, 0.4165], ["N", 0.6667, 0.3333, 0.4165], ["N", 0.8333, 0.6667, 0.4165], ["N", 0.8333, 0.1667, 0.4165], ["Ga", 0.0, 0.5, 0.375], ["Ga", 0.1667, 0.8333, 0.375], ["Ga", 0.0, 0.0, 0.375], ["Ga", 0.1667, 0.3333, 0.375], ["Ga", 0.3333, 0.6667, 0.375], ["Ga", 0.3333, 0.1667, 0.375], ["Ga", 0.5, 0.5, 0.375], ["Ga", 0.6667, 0.8333, 0.375], ["Ga", 0.5, 0.0, 0.375], ["Ga", 0.6667, 0.3333, 0.375], ["Ga", 0.8333, 0.6667, 0.375], ["Ga", 0.8333, 0.1667, 0.375], ["N", 0.1667, 0.6667, 0.3614], ["N", 0.3333, 1.0, 0.3614], ["N", 0.1667, 0.1667, 0.3614], ["N", 0.3333, 0.5, 0.3614], ["N", 0.5, 0.8333, 0.3614], ["N", 0.5, 0.3333, 0.3614], ["N", 0.6667, 0.6667, 0.3614], ["N", 0.8333, 1.0, 0.3614], ["N", 0.6667, 0.1667, 0.3614], ["N", 0.8333, 0.5, 0.3614], ["N", 0.0, 0.8333, 0.3614], ["N", 1.0, 0.3333, 0.3614], ["H", 0.3333, 1.0, 0.3398], ["H", 0.1667, 0.1667, 0.3398], ["H", 0.3333, 0.5, 0.3398], ["H", 0.5, 0.8333, 0.3398], ["H", 0.6667, 0.6667, 0.3398], ["H", 0.6667, 0.1667, 0.3398], ["H", 0.8333, 0.5, 0.3398], ["H", 0.0, 0.8333, 0.3398], ["H", 1.0, 0.3333, 0.3398], ["Ga", 0.9998, 0.4981, 0.0031], ["Ga", 0.1663, 0.8298, 0.0007], ["Ga", 0.9986, 0.9975, 1.0], ["Ga", 0.1645, 0.3282, 0.0029], ["Ga", 0.335, 0.6647, 0.0019], ["Ga", 0.3345, 0.162, 0.0007], ["Ga", 0.5011, 0.4971, 0.9991], ["Ga", 0.6692, 0.833, 0.9989], ["Ga", 0.5022, 0.9956, 0.998], ["Ga", 0.6712, 0.3352, 0.9979], ["Ga", 0.8338, 0.6676, 0.9991], ["Ga", 0.837, 0.1666, 0.9981], ["N", 0.1686, 0.6656, 0.0149], ["N", 0.3362, 0.9962, 0.0129], ["N", 0.1673, 0.16, 0.0148], ["N", 0.3356, 0.4978, 0.0137], ["N", 0.5035, 0.8324, 0.0135], ["N", 0.5028, 0.3312, 0.013], ["N", 0.6649, 0.665, 0.013], ["N", 0.8314, 0.9997, 0.0135], ["N", 0.6677, 0.1655, 0.0114], ["N", 0.8335, 0.5018, 0.0138], ["N", 0.0009, 0.8311, 0.0134], ["N", 0.999, 0.3306, 0.0148], ["Ga", 0.167, 0.6669, 0.0558], ["Ga", 0.3342, 0.9996, 0.0547], ["Ga", 0.1665, 0.1648, 0.0555], ["Ga", 0.3344, 0.4999, 0.0552], ["Ga", 0.5015, 0.8341, 0.0549], ["Ga", 0.5009, 0.3333, 0.0546], ["Ga", 0.6662, 0.6666, 0.0546], ["Ga", 0.8327, 0.0003, 0.0547], ["Ga", 0.667, 0.1667, 0.0538], ["Ga", 0.8325, 0.5005, 0.055], ["Ga", 0.9998, 0.8329, 0.0548], ["Ga", 0.9992, 0.3322, 0.0557], ["N", 0.0, 0.5, 0.0687], ["N", 0.1667, 0.8333, 0.0687], ["N", 0.0, 0.0, 0.0687], ["N", 0.1667, 0.3333, 0.0687], ["N", 0.3333, 0.6667, 0.0687], ["N", 0.3333, 0.1667, 0.0687], ["N", 0.5, 0.5, 0.0687], ["N", 0.6667, 0.8333, 0.0687], ["N", 0.5, 0.0, 0.0687], ["N", 0.6667, 0.3333, 0.0687], ["N", 0.8333, 0.6667, 0.0687], ["N", 0.8333, 0.1667, 0.0687], ["Ga", 0.0, 0.5, 0.1102], ["Ga", 0.1667, 0.8333, 0.1102], ["Ga", 0.0, 0.0, 0.1102], ["Ga", 0.1667, 0.3333, 0.1102], ["Ga", 0.3333, 0.6667, 0.1102], ["Ga", 0.3333, 0.1667, 0.1102], ["Ga", 0.5, 0.5, 0.1102], ["Ga", 0.6667, 0.8333, 0.1102], ["Ga", 0.5, 0.0, 0.1102], ["Ga", 0.6667, 0.3333, 0.1102], ["Ga", 0.8333, 0.6667, 0.1102], ["Ga", 0.8333, 0.1667, 0.1102], ["N", 0.1667, 0.6667, 0.1238], ["N", 0.3333, 1.0, 0.1238], ["N", 0.1667, 0.1667, 0.1238], ["N", 0.3333, 0.5, 0.1238], ["N", 0.5, 0.8333, 0.1238], ["N", 0.5, 0.3333, 0.1238], ["N", 0.6667, 0.6667, 0.1238], ["N", 0.8333, 1.0, 0.1238], ["N", 0.6667, 0.1667, 0.1238], ["N", 0.8333, 0.5, 0.1238], ["N", 0.0, 0.8333, 0.1238], ["N", 1.0, 0.3333, 0.1238], ["Ga", 0.1667, 0.6667, 0.1654], ["Ga", 0.3333, 1.0, 0.1654], ["Ga", 0.1667, 0.1667, 0.1654], ["Ga", 0.3333, 0.5, 0.1654], ["Ga", 0.5, 0.8333, 0.1654], ["Ga", 0.5, 0.3333, 0.1654], ["Ga", 0.6667, 0.6667, 0.1654], ["Ga", 0.8333, 1.0, 0.1654], ["Ga", 0.6667, 0.1667, 0.1654], ["Ga", 0.8333, 0.5, 0.1654], ["Ga", 0.0, 0.8333, 0.1654], ["Ga", 1.0, 0.3333, 0.1654], ["N", 0.0, 0.5, 0.179], ["N", 0.1667, 0.8333, 0.179], ["N", 0.0, 0.0, 0.179], ["N", 0.1667, 0.3333, 0.179], ["N", 0.3333, 0.6667, 0.179], ["N", 0.3333, 0.1667, 0.179], ["N", 0.5, 0.5, 0.179], ["N", 0.6667, 0.8333, 0.179], ["N", 0.5, 0.0, 0.179], ["N", 0.6667, 0.3333, 0.179], ["N", 0.8333, 0.6667, 0.179], ["N", 0.8333, 0.1667, 0.179], ["Ga", 0.0, 0.5, 0.2205], ["Ga", 0.1667, 0.8333, 0.2205], ["Ga", 0.0, 0.0, 0.2205], ["Ga", 0.1667, 0.3333, 0.2205], ["Ga", 0.3333, 0.6667, 0.2205], ["Ga", 0.3333, 0.1667, 0.2205], ["Ga", 0.5, 0.5, 0.2205], ["Ga", 0.6667, 0.8333, 0.2205], ["Ga", 0.5, 0.0, 0.2205], ["Ga", 0.6667, 0.3333, 0.2205], ["Ga", 0.8333, 0.6667, 0.2205], ["Ga", 0.8333, 0.1667, 0.2205], ["N", 0.1667, 0.6667, 0.2341], ["N", 0.3333, 1.0, 0.2341], ["N", 0.1667, 0.1667, 0.2341], ["N", 0.3333, 0.5, 0.2341], ["N", 0.5, 0.8333, 0.2341], ["N", 0.5, 0.3333, 0.2341], ["N", 0.6667, 0.6667, 0.2341], ["N", 0.8333, 1.0, 0.2341], ["N", 0.6667, 0.1667, 0.2341], ["N", 0.8333, 0.5, 0.2341], ["N", 0.0, 0.8333, 0.2341], ["N", 1.0, 0.3333, 0.2341], ["H", 0.3333, 1.0, 0.2557], ["H", 0.1667, 0.1667, 0.2557], ["H", 0.3333, 0.5, 0.2557], ["H", 0.5, 0.8333, 0.2557], ["H", 0.6667, 0.6667, 0.2557], ["H", 0.6667, 0.1667, 0.2557], ["H", 0.8333, 0.5, 0.2557], ["H", 0.0, 0.8333, 0.2557], ["H", 1.0, 0.3333, 0.2557], ["O", 0.1159, 0.3672, 0.727], ["Al", 0.3007, 0.9407, 0.8767], ["Al", 0.0957, 0.0002, 0.7168], ["O", 0.9709, 0.0166, 0.7645], ["O", 0.1011, 0.1387, 0.8757], ["O", 0.2954, 0.7212, 0.7669], ["O", 0.653, 0.0417, 0.6839], ["O", 0.0722, 0.0617, 0.8174], ["O", 0.3206, 0.209, 0.6343], ["O", 0.5199, 0.3939, 0.8988], ["O", 0.541, 0.7104, 0.6808], ["O", 0.2241, 0.1005, 0.7424], ["O", 0.2414, 0.2764, 0.918], ["O", 0.988, 0.3066, 0.9084], ["O", 0.9066, 0.9672, 0.9138], ["O", 0.7096, 0.3075, 0.8584], ["Sc", 0.8757, 0.8039, 0.7686], ["O", 0.7419, 0.6879, 0.9105], ["O", 0.4631, 0.7235, 0.9118], ["Al", 0.3164, 0.1458, 0.6689], ["Sc", 0.3193, 0.9807, 0.9385], ["O", 0.7554, 0.3156, 0.683], ["O", 0.6111, 0.6757, 0.8615], ["Al", 0.7759, 0.7136, 0.8721], ["O", 0.4875, 0.4618, 0.9591], ["Al", 0.8476, 0.4678, 0.872], ["Sc", 0.5035, 0.8545, 0.6602], ["O", 0.5575, 0.1744, 0.7343], ["O", 0.1716, 0.3019, 0.9653], ["O", 0.0129, 0.4976, 0.8639], ["O", 0.0043, 0.8299, 0.7305], ["Al", 0.0404, 0.8855, 0.8272], ["O", 0.5749, 0.9199, 0.7412], ["Al", 0.5983, 0.294, 0.8871], ["O", 0.326, 0.265, 0.8455], ["O", 0.518, 0.1603, 0.8153], ["Al", 0.3753, 0.6263, 0.6962], ["Al", 0.5461, 0.5765, 0.748], ["O", 0.0735, 0.3151, 0.8434], ["O", 0.8072, 0.6377, 0.6323], ["Al", 0.0076, 0.3307, 0.6432], ["O", 0.8603, 0.1705, 0.6323], ["O", 0.3531, 0.8797, 0.9081], ["O", 0.8551, 0.7818, 0.8116], ["Al", 0.6424, 0.0768, 0.7237], ["O", 0.9614, 0.9814, 0.9624], ["Sc", 0.4191, 0.2066, 0.7569], ["O", 0.1661, 0.9901, 0.6816], ["Al", 0.0943, 0.4017, 0.879], ["O", 0.0284, 0.5136, 0.7536], ["Sc", 0.3078, 0.2071, 0.8873], ["O", 0.1903, 0.9847, 0.9019], ["Al", 0.0293, 0.9735, 0.8901], ["O", 0.3328, 0.6791, 0.9625], ["O", 0.2647, 0.7663, 0.8623], ["O", 0.3334, 0.7159, 0.6333], ["O", 0.503, 0.3998, 0.7406], ["Al", 0.0282, 0.886, 0.6565], ["O", 0.3112, 0.1801, 0.7919], ["Al", 0.3185, 0.3866, 0.6511], ["O", 0.5304, 0.6693, 0.7763], ["O", 0.869, 0.1973, 0.9592], ["Al", 0.1302, 0.6394, 0.8415], ["O", 0.0049, 0.4857, 0.634], ["Sc", 0.0158, 0.1678, 0.9353], ["Al", 0.494, 0.8106, 0.9447], ["O", 0.0885, 0.3141, 0.782], ["O", 0.8088, 0.6801, 0.9606], ["O", 0.1181, 0.8114, 0.6374], ["Sc", 0.1155, 0.7124, 0.7808], ["Sc", 0.609, 0.3466, 0.7076], ["O", 0.1272, 0.5495, 0.8097], ["Al", 0.6881, 0.2846, 0.8213], ["O", 0.6909, 0.5277, 0.6825], ["O", 0.7185, 0.4429, 0.8055], ["O", 0.3988, 0.5998, 0.7319], ["O", 0.8721, 0.8161, 0.6772], ["Al", 0.3231, 0.3114, 0.9503], ["O", 0.258, 0.4777, 0.6769], ["Al", 0.0217, 0.3617, 0.8114], ["Sc", 0.8194, 0.4864, 0.6555], ["Sc", 0.8565, 0.6639, 0.7111], ["O", 0.6565, 0.8271, 0.9582], ["O", 0.9048, 0.6321, 0.7778], ["O", 0.7245, 0.6785, 0.7388], ["Sc", 0.8511, 0.03, 0.6628], ["O", 0.1111, 0.8924, 0.7875], ["Sc", 0.675, 0.5077, 0.9361], ["Al", 0.36, 0.1453, 0.8252], ["O", 0.6862, 0.8632, 0.6374], ["Al", 0.1377, 0.0617, 0.7804], ["O", 0.9864, 0.5855, 0.6851], ["O", 0.4818, 0.5099, 0.6356], ["Al", 0.1672, 0.6541, 0.9494], ["O", 0.988, 0.2799, 0.6782], ["O", 0.7681, 0.4112, 0.9063], ["O", 0.177, 0.8145, 0.9611], ["Al", 0.4676, 0.7646, 0.7578], ["O", 0.0356, 0.7101, 0.826], ["O", 0.2838, 0.2763, 0.6825], ["Sc", 0.4801, 0.5732, 0.8888], ["O", 0.0217, 0.1073, 0.7072], ["O", 0.0183, 0.5105, 0.9642], ["O", 0.2415, 0.9865, 0.8441], ["Al", 0.818, 0.8323, 0.9409], ["Al", 0.3012, 0.6983, 0.895], ["O", 0.4486, 0.1296, 0.8854], ["O", 0.1637, 0.3428, 0.6305], ["Al", 0.6225, 0.1715, 0.6604], ["Sc", 0.8301, 0.4329, 0.7693], ["O", 0.3265, 0.7533, 0.6873], ["Sc", 0.9299, 0.3972, 0.7108], ["O", 0.337, 0.1609, 0.9606], ["O", 0.805, 0.5828, 0.8561], ["O", 0.9491, 0.8517, 0.8636], ["Sc", 0.9757, 0.1822, 0.7482], ["O", 0.5261, 0.0231, 0.636], ["O", 0.483, 0.183, 0.6782], ["O", 0.6829, 0.3129, 0.6331], ["O", 0.1443, 0.6132, 0.9144], ["O", 0.486, 0.9631, 0.9585], ["Al", 0.8397, 0.617, 0.8168], ["Al", 0.1402, 0.1994, 0.8411], ["Sc", 0.1686, 0.6755, 0.6599], ["Sc", 0.2001, 0.5034, 0.7607], ["O", 0.843, 0.3018, 0.8045], ["O", 0.2754, 0.5281, 0.8791], ["O", 0.7094, 0.3677, 0.9595], ["O", 0.8194, 0.2072, 0.7339], ["Sc", 0.6702, 0.6701, 0.6584], ["Al", 0.1406, 0.2952, 0.6958], ["O", 0.794, 0.4599, 0.7287], ["Sc", 0.8807, 0.36, 0.9379], ["O", 0.9914, 0.9998, 0.636]]}, "definitions": "The barrier for holes is the channel's valence edge less the insulator's, and that for electrons is the insulator's conduction edge less the channel's. By our own rule, the glass's valence edge passes over one filled level for every 20 anions, which in oxides usually puts it 0.2 to 0.7 eV under the highest, and with nitrogen can put it further. Its conduction edge passes over up to as many empty levels that are spread over fewer than ten atoms.", "run_times": ["r²SCAN and HSE06 on the channel's crystal (4 atoms): 11 s on 16 vCPUs (Intel Xeon).", "melt, quench and vibrations of the glass with PET-MAD, 6 runs (120 atoms): 1,468 to 2,858 s each on 4 vCPUs (AMD EPYC, Intel Xeon).", "r²SCAN relaxation of the glass in the DFT code, 6 runs (120 atoms): 139 to 681 s each on 16 vCPUs (AMD EPYC).", "levels of the glass in the DFT code, once with HSE06 and twice with dielectric-dependent PBE0, 6 runs (120 atoms): 236 to 462 s each on 16 vCPUs (AMD EPYC, Intel Xeon).", "melt and quench of the insulator on the channel with PET-MAD, 10 runs (302 atoms): 946 to 1,698 s each on 16 vCPUs (AMD EPYC, Intel Xeon).", "r²SCAN relaxation of the stack in the DFT code, 10 runs (392 atoms): 336 to 787 s each on 16 vCPUs (AMD EPYC, Intel Xeon)."]}